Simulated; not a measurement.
{"formula": "BaYb2CuO5", "space_group": "Pnma", "property": "a calculation that gave no result", "of": "the elastic constants, and the bulk, shear and Young's moduli, in a hybrid", "method": {"name": "small strains in a hybrid, starting from the crystal as relaxed in HSEsol", "program": "dft", "in_general": "The crystal is strained slightly along each independent direction, in the hybrid that relaxed it and its own magnetic order. Each cell's atoms are relaxed on a coarse k-mesh, and r²SCAN's change of stress on a fine one corrects for that, except in a magnetic or correlated insulator, or where a strain nearly closes r²SCAN's gap. The moduli are Hill's means at 0 K. The DFT code relaxes the crystal and each strained cell's atoms, and gives the stresses. Our own scripts combine them and fit the constants."}, "notes": ["Its times may leave out other runs that it had begun."], "structure": {"cell": {"a": 11.924, "b": 5.549, "c": 6.999}, "sites": [["Ba", "4c", 0.0961, 0.25, 0.07], ["Yb", "4c", 0.2121, 0.25, 0.6167], ["Yb", "4c", 0.4261, 0.25, 0.897], ["Cu", "4c", 0.3401, 0.25, 0.286], ["O", "4c", 0.3994, 0.25, 0.583], ["O", "8d", 0.0678, 0.5056, 0.6632], ["O", "8d", 0.2279, 0.0031, 0.3581]], "relaxed_in": "HSEsol", "starting_structure": "a measured one from the Crystallography Open Database"}, "notes_on_the_results": {"notes": ["The electrons did not reach self-consistency."]}, "run_times": {"this_calculation": ["HSEsol relaxation in a fixed cell for the elastic constants, with its SCF unconverged, 2 runs (36 atoms, 16 k-points, spin-polarised): 2.7 to 3.7 min each on 32 vCPUs (AMD EPYC)."]}}